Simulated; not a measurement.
{"formula": "La5BiTe4", "space_group": "I4/mmm", "property": "electron–phonon coupling and superconductivity", "method": {"name": "Harmonic phonons and their coupling to the electrons by linear response in r²SCAN, without spin–orbit coupling, and then the isotropic Eliashberg equations, with an assumed μ* of 0.13, the conventional value (arXiv:cond-mat/9604124), which we take at the phonons' root mean square energy", "program": "dft", "known_error": "In our tests on 39 superconductors it gave 0.3 to 5.5 times the measured transition temperature, and typically 1.3 times, on 20 its λ was typically 1.5 times the value inferred from experiment, and a few metals that hardly superconduct, or don't, got transitions of up to 12 K."}, "notes": ["The mesh of phonons stands for a supercell 14 Å wide. The electrons' smearing of 0.4 eV, with which the phonons were calculated, can hide a weak charge-density wave. For the sums over the Fermi surface, the phonons and their coupling were interpolated onto a much denser mesh.", "The anisotropic transition temperature is from equations that let the gap vary over the Fermi surface, and follow the density of states away from the Fermi level.", "Spin–orbit coupling is left out, which may matter with Bi.", "A transition temperature of zero means that none was found down to 0.1 K."], "caution": "Some of these results are doubtful; see the notes after them.", "structure": {"cell": {"a": 4.59, "c": 32.511}, "sites": [["La", "2a", 0, 0, 0], ["La", "4e", 0, 0, 0.2006], ["La", "4e", 0, 0, 0.3998], ["Bi", "2b", 0, 0, 0.5], ["Te", "4e", 0, 0, 0.1005], ["Te", "4e", 0, 0, 0.3]], "relaxed_in": "r²SCAN+rVV10", "starting_structure": "a calculated one from the Alexandria database"}, "values": {"electron_phonon_coupling_lambda": 0.36, "lambda_by_the_element_that_moves": {"La": 0.22, "Bi": 0.03, "Te": 0.11}, "three_lowest_branches_share_of_lambda_percent": 14, "most_strongly_coupled_share_of_the_zone_that_gives_half_of_lambda_percent": 43, "superconducting_temperature_K": 0.0, "superconducting_temperature_at_other_mu_star_K": {"0.10": 0.23, "0.16": 0}, "superconducting_temperature_anisotropic_K": 0.1, "sommerfeld_coefficient_with_phonon_enhancement_mJ_per_K2_per_mol_of_formula_units": 19, "states_of_both_spins_at_fermi_level_per_eV_per_atom": 0.59, "plasma_energy_eV": 4.2, "root_mean_square_fermi_speed_1e6_m_per_s": 0.63, "coupling_weighted_logarithmic_mean_phonon_energy_meV": 9.4, "coupling_weighted_root_mean_square_phonon_energy_meV": 11, "lambda_times_mean_square_phonon_energy_meV2": 41, "phonon_energy_below_which_half_of_lambda_lies_meV": 9.4, "highest_phonon_energy_meV": 18}, "ground_state": {"method": "r²SCAN+rVV10", "program": "dft", "energy_above_hull_meV_per_atom": 3, "magnetic_order": "none"}, "notes_on_the_results": {"notes": ["The values aren't for the structure given, but for the one to which it relaxes again in r²SCAN without dispersion forces, where its volume is 1.5% larger.", "With an eighth of the points on the mesh for the Fermi surface, λ comes out 2% lower. The full mesh's density of states is within 3% of the converged one. The phonons' own mesh wasn't refined. The phonons were calculated directly at none of the wavevectors that would double the primitive cell, so an instability there could be missed."]}, "run_times": {"this_property": ["r²SCAN single point, 2 runs (10 atoms): 10 s (25 k-points) and 42 s (256 k-points) on 4 vCPUs (Intel Xeon).", "r²SCAN relaxation (10 atoms, 128 k-points, 5 steps): 14 s on 16 vCPUs (Intel Xeon).", "r²SCAN DFPT electron–phonon coupling with its ground state, Boltzmann resistivity and Eliashberg equations (10 atoms, 72 k-points, 9-point q-mesh, 1,944-point fine k- and q-mesh): 37 min on 60 vCPUs (Intel Xeon).", "Together these used 37 vCPU-hours."]}}